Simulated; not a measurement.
{"formula": "Bi1.25Cr0.75S3", "space_group": "P1", "property": "random alloy", "of": {"alloy": "(Bi1-xCrx)2S3", "x": 0.375}, "method": {"name": "r²SCAN+rVV10 on a special quasirandom cell of 60 atoms, at 0 K and without the entropy of mixing; the gap is HSE06's without spin–orbit coupling, from that cell's highest filled level to its lowest empty one", "program": "The DFT code, and icet 4.0 for the arrangement", "known_error": "In our tests on 44 magnetic insulators of 3d metals, HSE06 missed the measured gap, mostly an edge of absorption, by 0.7 eV on average, and was usually too wide."}, "notes": ["The gap is that of one small arrangement, whose outermost levels may lie on a few atoms, so it can differ in a larger cell.", "Without a U, r²SCAN's gap in a compound with moments on an open d shell can be several times too narrow, or missing.", "HSE06 can hold up the moments of an open d shell, and open a false gap in a compound that is really a metal, or make a real gap far too wide.", "r²SCAN+rVV10 can choose the wrong magnetic order for an end member, or give one to a crystal that really has none.", "Spin–orbit coupling is left out, which may narrow the gap.", "Cr could take 8 kinds of site, and which it prefers wasn't sought."], "caution": "Some of these results are doubtful; see the notes after them.", "values": {"band_gap_eV": 1.1, "mixing_energy_meV_per_atom": 53.3, "interaction_parameter_eV_per_shared_site": 0.568, "formation_energy_eV_per_atom": -0.566, "net_spin_moment_μB_per_atom": 0.45, "mean_sizes_of_spin_moments_in_atomic_spheres_μB": {"Cr": 2.78}, "density_g_per_cm3": 5.71, "volume_Å3_per_atom": 23.06, "volume_above_vegards_law_percent": 1.0}, "structure": {"cell": {"a": 3.848, "b": 9.751, "c": 12.296, "alpha": 90, "beta": 90, "gamma": 90}, "sites": [[{"Bi": 0.625, "Cr": 0.375}, "1a", 0, 0, 0], [{"Bi": 0.625, "Cr": 0.375}, "1a", 0, 0.147, 0.3896], [{"Bi": 0.625, "Cr": 0.375}, "1a", 0.25, 0.5, 0.5744], [{"Bi": 0.625, "Cr": 0.375}, "1a", 0.375, 0.3352, 0.0744], [{"Bi": 0.625, "Cr": 0.375}, "1a", 0.375, 0.8352, 0.5], [{"Bi": 0.625, "Cr": 0.375}, "1a", 0.625, 0.1882, 0.6849], [{"Bi": 0.625, "Cr": 0.375}, "1a", 0.75, 0.6882, 0.8896], [{"Bi": 0.625, "Cr": 0.375}, "1a", 0.875, 0.647, 0.1849], ["S", "1a", 0.125, 0.8471, 0.832], ["S", "1a", 0.25, 0.0186, 0.5762], ["S", "1a", 0.25, 0.3471, 0.7425], ["S", "1a", 0.25, 0.8167, 0.0762], ["S", "1a", 0.375, 0.4881, 0.2425], ["S", "1a", 0.5, 0.1392, 0.9166], ["S", "1a", 0.5, 0.9881, 0.332], ["S", "1a", 0.625, 0.6392, 0.6578], ["S", "1a", 0.75, 0.3167, 0.4982], ["S", "1a", 0.75, 0.5186, 0.9982], ["S", "1a", 0.75, 0.696, 0.4166], ["S", "1a", 0.875, 0.196, 0.1578]], "relaxed_in": "r²SCAN+rVV10", "starting_structure": "one between the relaxed Bi2S3 and Cr2S3, both begun in the structure of Bi2S3, which is a measured one from the Crystallography Open Database"}, "ground_state": {"method": "r²SCAN+rVV10", "program": "dft", "energy_above_hull_meV_per_atom": 119}, "notes_on_the_results": {"notes": ["The cell didn't keep the structure that is given, since its atoms moved up to 1.3 Å from their sites, so its values are those of a distorted form.", "Cr2S3 relaxes far from this structure, into space group Pmc2_1, and the mixing energy and Vegard's law are taken from that form.", "Among measured and predicted phases the hull is of BiCrS3 (Pnma) and Bi2S3 (Pnma), and lies 66 meV per atom below those end members.", "The cell's spins were started in the ferromagnetic order that was found for Cr2S3. No other start was tried, so a lower state may exist, and a real alloy's spins may be disordered. The mixing energy is taken from each end member's own lowest state, which for Bi2S3 has no moments.", "The structure is the supercell's average, in Bi2S3's symmetry, and the atoms lie up to 1.30 Å from its sites. A learned potential took the relaxation's first steps, and DFT finished it.", "The formation energy is relative to antiferromagnetic bcc Cr, rhombohedral Bi and orthorhombic S₈."]}, "run_times": {"this_property": ["r²SCAN+rVV10 single point, 2 runs (20 atoms): 8 s (12 k-points) and 31 s (20 k-points, spin-polarised) on 4 vCPUs.", "r²SCAN+rVV10 relaxation (20 atoms, 20 k-points, 7 steps): 17 s on 4 vCPUs (AMD EPYC 9R45).", "r²SCAN+rVV10 relaxation (20 atoms, 90 k-points, 2 steps): 17 s on 16 vCPUs (AMD EPYC).", "r²SCAN+rVV10 single point with band energies, 3 runs (20 atoms, 20 k-points): from 5 s (bands at 22 k-points) to 8 s (bands at 59 k-points) on 16 vCPUs (AMD EPYC), summing to 20 s.", "r²SCAN+rVV10 single point with band energies, 2 runs (20 atoms, 20 k-points, bands at 10 k-points): 9 to 11 s each on 4 vCPUs (AMD EPYC).", "r²SCAN+rVV10+SOC single point with band energies, 2 runs (20 atoms, 12 k-points): 13 s (bands at 16 k-points) and 18 s (with a search for the band edges over many further k-points) on 16 vCPUs (AMD EPYC).", "The learned potential PET-OMat, first guess at the structure, which DFT may not use (20 atoms): 22 s on 4 vCPUs (AMD EPYC).", "r²SCAN+rVV10 single point, 4 runs (20 atoms): from 9 s (36 k-points, light settings) to 22 s (20 k-points, spin-polarised) on 4 vCPUs (AMD EPYC), summing to 67 s.", "r²SCAN+rVV10 single point, 79 runs (spin-polarised): from 7 s (20 atoms, 36 k-points, light settings) to 5.2 min (60 atoms, 72 k-points) on 16 vCPUs (AMD EPYC), summing to 20 min.", "r²SCAN+rVV10 relaxation, 21 runs (spin-polarised): from 10 s (20 atoms, 36 k-points, 2 steps) to 8.7 min (60 atoms, 36 k-points, 6 steps) on 16 vCPUs (AMD EPYC), summing to 24 min.", "r²SCAN+rVV10 single point with band energies, 7 runs (spin-polarised): from 51 s (20 atoms, 224 k-points, bands at 9 k-points) to 11 min (60 atoms, 72 k-points, bands at 79 k-points) on 16 vCPUs (AMD EPYC), summing to 30 min.", "The learned potential PET-OMat, relaxations of the shaken end members, with the choice of their supercell (60 atoms): 50 s on 4 vCPUs (AMD EPYC).", "icet and the learned potential PET-OMat, search for a special quasirandom structure, and its relaxation to start DFT from (60 atoms): 98 s on 4 vCPUs (AMD EPYC).", "r²SCAN+rVV10 relaxation, unconverged (60 atoms, 36 k-points, spin-polarised, 6 steps): 8.8 min on 16 vCPUs (AMD EPYC).", "HSE06 single point with band energies (60 atoms, 4 k-points, bands at 3 k-points, spin-polarised): 5.3 min on 32 vCPUs (AMD EPYC).", "Together these used 26 vCPU-hours.", "Of these, the runs added for a random alloy's supercell (methods run: r²SCAN+rVV10, a learned potential, HSE06) used 26 vCPU-hours.", "A calculation may also rest on runs that weren't added for it.", "Its runs, timed or not, include those on its pure end members."]}}